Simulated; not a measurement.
{"series": "Loss of OMe from Si(OMe)Z3 as a radical, in the gas", "what_changes": "the ligand Z, which stays", "about": "These values are gathered from the members' own records, and the series may have further members that aren't given here. A pair of members is compared in the methods that have both. The methods disagree on it if two put it in opposite orders, each by more than any stated margin, and it's otherwise too close to tell if one is within that margin. Signs are counted likewise. A percentage is null where the mean size is within the margin. Agreement between methods doesn't show that they're right.", "quantities": [{"quantity": "the reaction's enthalpy at 298 K, in kJ/mol", "methods_and_checks": ["Single points, in Gaussian bases, on PBE0-D3(BJ) structures, with shared vibrational and spin–orbit terms. CCSD(T) is in a triple-zeta basis, with MP2's correction to quadruple zeta. A member may never have been made. The check that follows covers only the members that are marked as within it. On 36 measured main-group bond enthalpies (nearly all to H, halogens or alkyls, and none of them to Ga or In), ωB97M-V is off by a mean of 10 kJ/mol (3.1%), and passes the marks that were set beforehand."], "members": [{"member": "SiH3(OMe) (Z = H)", "ωB97M-V": 456.8, "PBE0-D3(BJ)": 428.9, "r²SCAN-D4": 422.6, "ωB97M(2)": 461.2, "CCSD(T)": 461.5}, {"member": "SiMe3(OMe) (Z = Me)", "ωB97M-V": 492.1, "PBE0-D3(BJ)": 458.9, "r²SCAN-D4": 455.4, "ωB97M(2)": 493.7, "CCSD(T)": 494.7}, {"member": "SiF3(OMe) (Z = F)", "ωB97M-V": 522.2, "PBE0-D3(BJ)": 492.4, "r²SCAN-D4": 488.2, "ωB97M(2)": 522.3, "CCSD(T)": 531.4}, {"member": "SiCl3(OMe) (Z = Cl)", "ωB97M-V": 488.2, "PBE0-D3(BJ)": 456.5, "r²SCAN-D4": 451.6, "ωB97M(2)": 493.9, "CCSD(T)": 496.0}, {"member": "Si(NMe2)3(OMe) (Z = NMe2, dimethylamido)", "ωB97M-V": 509.4, "PBE0-D3(BJ)": 473.2, "r²SCAN-D4": 466.4, "ωB97M(2)": 508.6, "CCSD(T)": 511.5}, {"member": "Si(OMe)4 (Z = OMe, methoxo)", "ωB97M-V": 520.0, "PBE0-D3(BJ)": 486.7, "r²SCAN-D4": 480.6, "ωB97M(2)": 519.8, "CCSD(T)": 525.5}], "agreement": {"margin": 4.0, "all methods": {"on_each_member's_sign": {"agree": 6, "disagree": 0}, "on_each_pair's_order": {"agree": 13, "disagree": 0, "too_close_to_tell": 2}}, "PBE0-D3(BJ) against ωB97M-V": {"on_each_member's_sign": {"agree": 6, "disagree": 0}, "on_each_pair's_order": {"agree": 13, "disagree": 0, "too_close_to_tell": 2}, "mean_difference": -32.0, "mean_absolute_difference_as_percent_of_the_mean_size": 6.4, "mean_absolute_difference_in_changes_between_members_as_percent_of_their_mean_size": 12.2}, "r²SCAN-D4 against ωB97M-V": {"on_each_member's_sign": {"agree": 6, "disagree": 0}, "on_each_pair's_order": {"agree": 13, "disagree": 0, "too_close_to_tell": 2}, "mean_difference": -37.3, "mean_absolute_difference_as_percent_of_the_mean_size": 7.5, "mean_absolute_difference_in_changes_between_members_as_percent_of_their_mean_size": 13.8}, "ωB97M(2) against ωB97M-V": {"on_each_member's_sign": {"agree": 6, "disagree": 0}, "on_each_pair's_order": {"agree": 13, "disagree": 0, "too_close_to_tell": 2}, "mean_difference": 1.8, "mean_absolute_difference_as_percent_of_the_mean_size": 0.4, "mean_absolute_difference_in_changes_between_members_as_percent_of_their_mean_size": 10.9}, "CCSD(T) against ωB97M-V": {"on_each_member's_sign": {"agree": 6, "disagree": 0}, "on_each_pair's_order": {"agree": 13, "disagree": 0, "too_close_to_tell": 2}, "mean_difference": 5.32, "mean_absolute_difference_as_percent_of_the_mean_size": 1.1, "mean_absolute_difference_in_changes_between_members_as_percent_of_their_mean_size": 11.8}}}, {"quantity": "the length of the bond that breaks, in Å", "methods_and_checks": ["Relaxed in PBE0-D3(BJ), in the DFT code. On 33 measured gas-phase bond lengths, PBE0-D3(BJ) is off by a mean of 0.009 Å (0.5%), and passes the marks that were set beforehand."], "members": [{"member": "SiH3(OMe) (Z = H)", "PBE0-D3(BJ)": 1.642}, {"member": "SiMe3(OMe) (Z = Me)", "PBE0-D3(BJ)": 1.656}, {"member": "SiF3(OMe) (Z = F)", "PBE0-D3(BJ)": 1.596}, {"member": "SiCl3(OMe) (Z = Cl)", "PBE0-D3(BJ)": 1.607}, {"member": "Si(NMe2)3(OMe) (Z = NMe2, dimethylamido)", "PBE0-D3(BJ)": 1.649}, {"member": "Si(OMe)4 (Z = OMe, methoxo)", "PBE0-D3(BJ)": 1.625}]}]}